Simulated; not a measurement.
{"formula": "SrCa8As6", "space_group": "R-3", "property": "point defect", "of": {"defect": "Ca vacancy", "site": ["Ca", "6c", 0, 0, 0.333]}, "method": {"name": "HSE06 supercell at one k-point, with the atoms held where r²SCAN+rVV10 left them after a search in PBEsol, and corrected for its size", "program": "VASP 6.6.1, with our DFT code for the band gap and the permittivities, and pydefect 0.10.1 for the correction"}, "notes": ["Charges from +2 to −2 were calculated, in a supercell of 60 atoms whose images lie 12.0 Å apart. There, at one mean-value k-point, away from Γ, VASP relaxed 21 defect structures with PBEsol, and then, with r²SCAN+rVV10, the best at each charge that the defect held. A relaxation stops, often at its first step in the second functional, once it is predicted to gain under 4 meV more in the first or 8 meV in the second, and that gain is counted. One that runs out of steps may have up to 50 meV left. The size correction (after Kumagai and Oba) uses a static permittivity of 12.7 to 16.7 by axis. Of two sites it is on the one that is lowest at a charge of −2, by 0.26 eV in PBEsol. Its other charges were started only there, and on another site its levels may differ.", "Only the nearest neighbours are listed, so longer bonds may be left out.", "A shallow level's depth isn't the hybrid's own, since the model takes its mass and permittivity from the study in r²SCAN.", "The remaining notes are on the crystal's structure and ground state.", "The gap in r²SCAN+rVV10 is typically 20 to 30% too narrow, by our tests."], "caution": "Some of these results are doubtful; see the notes after them.", "values": {"host_band_gap_eV": 2.05, "stable_charges": [0, -1, -2], "transition_levels": [{"charges": "0/-1", "above_valence_band_eV": 0.04, "below_conduction_band_eV": 2.01, "kind": "shallow acceptor"}, {"charges": "-1/-2", "above_valence_band_eV": 0.16, "below_conduction_band_eV": 1.89, "kind": "shallow acceptor"}]}, "structure": {"cell": {"a": 8.282, "c": 21.805}, "sites": [["Sr", "3a", 0, 0, 0], ["Ca", "6c", 0, 0, 0.333], ["Ca", "18f", 0.0006, 0.335, 0.7816], ["As", "18f", 0.0008, 0.3375, 0.9224]], "relaxed_in": "r²SCAN+rVV10", "starting_structure": "a calculated one from the Alexandria database"}, "ground_state": {"method": "r²SCAN+rVV10", "program": "our DFT code", "energy_above_hull_meV_per_atom": 20, "magnetic_order": "none"}, "notes_on_the_results": {"notes": ["VASP then ran HSE06 on two of the defect's structures and on the perfect cell, with the atoms held. Those are the states that were stable in r²SCAN or might become so, and the hybrid hasn't tested any other charge. The valence-band top is the perfect cell's highest level, moved by r²SCAN's step from its k-point to the true top, and the gap of 2.0 eV is HSE06's by our DFT code.", "As the Fermi level rises through the gap, the defect's charge goes from 0 to −1, then −2. (0/−1) is shallow: no deeper state of its hole was found, and a hydrogen-like model with a calculated band mass of 0.56 free-electron masses binds it by roughly 0.039 eV. (−1/−2) is shallow: no deeper state of its hole was found, and a hydrogen-like model with a calculated band mass of 0.56 free-electron masses binds it by roughly 0.16 eV. No positive state was found to be stable in the gap.", "Counting from the valence-band top, the study from r²SCAN+rVV10's energies, in the same gap, has (0/−1) shallow, about 0.039 eV from the valence-band top by a hydrogen-like model; (−1/−2) shallow, about 0.16 eV from the valence-band top by a hydrogen-like model.", "At a charge of −2, one Ca atom nearby moves 1.0 Å towards the site, and then has 4 As at 2.83 to 3.09 Å, while 5 other Ca atoms move 0.9 to 1.0 Å towards the site.", "In HSE06 some of the charge is in a band at a charge of −1, so that state is left out.", "At a charge of +2 at least one starting structure didn't settle, or rearranged the whole cell, and is left out. At a charge of 0 or above, the vacancy's holes can bond the anions around it in many ways. So further starting structures brought those anions together, or moved one towards the empty site. The most promising new structures, if any, were also relaxed in r²SCAN+rVV10, and count where it finds them clearly lower. A still lower one isn't ruled out.", "These further numbers aren't settled. A state at a charge of −1 isn't counted, since some of the charge is in a band. If it is counted, then by HSE06's own states, at −1 and −2, (−1/−2) lies 0.16 eV above the valence-band top. The energy of so spread a hole depends on the cell. At its one k-point, the perfect crystal's highest filled level lies 0.12 eV below the valence-band top, and the hole gains up to 0.08 eV by exchange with itself."], "on_the_method": {"known_error": "This sort of defect wasn't checked systematically, but donors' levels deeper than 0.1 eV were 0.3 eV from measured ones on average, and anion vacancies' 0.5 eV."}}, "run_times": {"this_property": ["Our DFT code, r²SCAN single point, 2 runs (15 atoms): 11 s (3×3×3 k-mesh) and 18 s (98 k-points) on 4 vCPUs (AMD EPYC).", "Our DFT code, r²SCAN single point with band energies, 2 runs (15 atoms, 3×3×3 k-mesh): 10 s (bands at 31 k-points) and 11 s (bands at 44 k-points) on 16 vCPUs (AMD EPYC).", "Our DFT code, r²SCAN single point with band energies (15 atoms, 3×3×3 k-mesh, bands at 7 k-points): 15 s on 4 vCPUs (AMD EPYC).", "Our DFT code, HSE06 single point with band energies (15 atoms, 3×3×3 k-mesh, bands at 4 k-points): 1.8 min on 16 vCPUs (AMD EPYC).", "Our DFT code, r²SCAN single point with band energies (15 atoms, 4×4×4 k-mesh, bands at 4 k-points): 9 s on 4 vCPUs (AMD EPYC).", "Our DFT code, r²SCAN DFPT Γ-point phonons, permittivity and Born charges with their ground state (15 atoms, 50 k-points, further k-points of its own for the field's response): 70 s on 16 vCPUs (Intel Xeon).", "pydefect, finite-size charge corrections, 19 runs: 2 to 3 s each on 4 vCPUs, summing to 43 s.", "Its runs, timed or not, include those on the perfect crystal, and the semilocal search for the defect's structures."]}}